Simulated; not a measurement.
{"material": "amorphous Ba₀.₈La₀.₂O₁.₁ on GaN", "family": "amorphous insulators on GaN and silicon carbide", "design": {"channel": "GaN", "host": "Ba", "guest": "La", "share": 0.2, "nitrogen": 0}, "what": "one periodic stack of amorphous Ba₀.₈La₀.₂O₁.₁ and GaN(0001), with two interfaces", "formula": "Ba32Ga120La8H18N120O53", "method": "Quenched from the melt with the learned potential PET-MAD, and partly relaxed in r²SCAN with the channel's inner planes held. The barriers use this stack's line-up, HSE06 edges for the channel, and dielectric-dependent PBE0 edges for the vibrating glass. The channel is two mirrored halves, whose backs are capped with hydrogen and face each other across a gap.", "check_against_measurements": {"summary": "Barriers for holes were compared with 18 photoemission values from three groups, mostly of simple oxides on GaN. A change of insulator within one group's values was 0.63 eV off, against 1.03 eV for predicting no change, but among the metal oxides alone it was hardly better than predicting no change. Barriers for electrons failed the same check (1.6 eV off, no better than no change), and oxynitrides, the interface's own dipole and the other properties are unchecked.", "properties": {"barrier for holes": {"bar": "missed, with an error in a change of 0.63 eV, where 0.5 was allowed and predicting no change gives 1.03", "least_change_taken_as_resolved": "0.65 eV"}}, "failed": {"barrier for electrons": "an error in a change of 1.63 eV, against a bar of 0.50 and 1.60 for predicting no change"}}, "known_limit": "Against 12 measured cases on GaN and SiC, ten of this method's conduction edges were within about 0.8 eV, as often high as low. MgO's was about 3 eV too low, and that of an oxide of Al and Ti 1.5 eV too high. So a change in the barrier for electrons between insulators was no better than predicting none.", "caveats": ["By our own rule, a cell is partly crystallised if its cations' strongest Bragg peak is over half a perfect crystal's. Glassy ones have 0.15 to 0.4 of it, and some lie between.", "The hybrid's gaps of these glasses can miss those of real films by about 2 eV either way. Silica's is 9.9 eV against a measured 8.9 (Afanas'ev and Stesmans, 2000), and MgO's barriers on GaN are 2.3 eV for holes and 0.1 for electrons, against a measured 1.2 and 2.8 (Supardan and colleagues, 2019)."], "quench_ps": 13.8, "partly_crystallised": false, "strongest_bragg_peak_of_the_cations": 0.298, "barriers_ev": {"electrons": 1.428, "holes": -0.379}, "r2scan_gap_at_one_k_point_ev": 1.387, "largest_force_left_ev_angstrom": 0.071, "structure_from_learned_potential": {"lattice_angstrom": [[9.567, 5.524, 0.0], [-9.567, 5.524, 0.0], [0.0, 0.0, 50.72]], "sites_fractional": [["Ga", 0.0031, 0.506, 0.5542], ["Ga", 0.1723, 0.8343, 0.5558], ["Ga", 0.9903, 0.9938, 0.5571], ["Ga", 0.1651, 0.3316, 0.545], ["Ga", 0.3324, 0.6601, 0.5554], ["Ga", 0.3284, 0.1685, 0.5563], ["Ga", 0.5024, 0.4978, 0.5423], ["Ga", 0.6616, 0.8232, 0.5535], ["Ga", 0.5036, 0.0003, 0.5567], ["Ga", 0.6665, 0.3396, 0.5562], ["Ga", 0.8366, 0.6667, 0.5423], ["Ga", 0.8338, 0.167, 0.5553], ["N", 0.1705, 0.6679, 0.541], ["N", 0.336, 0.0048, 0.5427], ["N", 0.1588, 0.16, 0.5411], ["N", 0.3346, 0.4977, 0.5385], ["N", 0.4963, 0.8287, 0.5418], ["N", 0.4983, 0.3284, 0.5403], ["N", 0.6683, 0.6643, 0.5368], ["N", 0.8279, 0.9966, 0.5417], ["N", 0.6692, 0.1728, 0.5425], ["N", 0.833, 0.4971, 0.5397], ["N", 0.0039, 0.836, 0.541], ["N", 0.9999, 0.3365, 0.5406], ["Ga", 0.1674, 0.6675, 0.5027], ["Ga", 0.3347, 0.0002, 0.5036], ["Ga", 0.166, 0.163, 0.5019], ["Ga", 0.3323, 0.502, 0.4996], ["Ga", 0.499, 0.8335, 0.5031], ["Ga", 0.5, 0.3281, 0.5013], ["Ga", 0.6673, 0.6694, 0.4986], ["Ga", 0.8331, 0.0002, 0.5031], ["Ga", 0.6665, 0.1664, 0.5035], ["Ga", 0.8328, 0.4956, 0.5009], ["Ga", 0.0053, 0.8382, 0.5016], ["Ga", 0.9968, 0.3332, 0.5014], ["N", 0.0, 0.5, 0.4894], ["N", 0.1667, 0.8333, 0.4894], ["N", 0.0, 0.0, 0.4894], ["N", 0.1667, 0.3333, 0.4894], ["N", 0.3333, 0.6667, 0.4894], ["N", 0.3333, 0.1667, 0.4894], ["N", 0.5, 0.5, 0.4894], ["N", 0.6667, 0.8333, 0.4894], ["N", 0.5, 0.0, 0.4894], ["N", 0.6667, 0.3333, 0.4894], ["N", 0.8333, 0.6667, 0.4894], ["N", 0.8333, 0.1667, 0.4894], ["Ga", 0.0, 0.5, 0.4508], ["Ga", 0.1667, 0.8333, 0.4508], ["Ga", 0.0, 0.0, 0.4508], ["Ga", 0.1667, 0.3333, 0.4508], ["Ga", 0.3333, 0.6667, 0.4508], ["Ga", 0.3333, 0.1667, 0.4508], ["Ga", 0.5, 0.5, 0.4508], ["Ga", 0.6667, 0.8333, 0.4508], ["Ga", 0.5, 0.0, 0.4508], ["Ga", 0.6667, 0.3333, 0.4508], ["Ga", 0.8333, 0.6667, 0.4508], ["Ga", 0.8333, 0.1667, 0.4508], ["N", 0.1667, 0.6667, 0.4381], ["N", 0.3333, 1.0, 0.4381], ["N", 0.1667, 0.1667, 0.4381], ["N", 0.3333, 0.5, 0.4381], ["N", 0.5, 0.8333, 0.4381], ["N", 0.5, 0.3333, 0.4381], ["N", 0.6667, 0.6667, 0.4381], ["N", 0.8333, 1.0, 0.4381], ["N", 0.6667, 0.1667, 0.4381], ["N", 0.8333, 0.5, 0.4381], ["N", 0.0, 0.8333, 0.4381], ["N", 1.0, 0.3333, 0.4381], ["Ga", 0.1667, 0.6667, 0.3996], ["Ga", 0.3333, 1.0, 0.3996], ["Ga", 0.1667, 0.1667, 0.3996], ["Ga", 0.3333, 0.5, 0.3996], ["Ga", 0.5, 0.8333, 0.3996], ["Ga", 0.5, 0.3333, 0.3996], ["Ga", 0.6667, 0.6667, 0.3996], ["Ga", 0.8333, 1.0, 0.3996], ["Ga", 0.6667, 0.1667, 0.3996], ["Ga", 0.8333, 0.5, 0.3996], ["Ga", 0.0, 0.8333, 0.3996], ["Ga", 1.0, 0.3333, 0.3996], ["N", 0.0, 0.5, 0.3869], ["N", 0.1667, 0.8333, 0.3869], ["N", 0.0, 0.0, 0.3869], ["N", 0.1667, 0.3333, 0.3869], ["N", 0.3333, 0.6667, 0.3869], ["N", 0.3333, 0.1667, 0.3869], ["N", 0.5, 0.5, 0.3869], ["N", 0.6667, 0.8333, 0.3869], ["N", 0.5, 0.0, 0.3869], ["N", 0.6667, 0.3333, 0.3869], ["N", 0.8333, 0.6667, 0.3869], ["N", 0.8333, 0.1667, 0.3869], ["Ga", 0.0, 0.5, 0.3484], ["Ga", 0.1667, 0.8333, 0.3484], ["Ga", 0.0, 0.0, 0.3484], ["Ga", 0.1667, 0.3333, 0.3484], ["Ga", 0.3333, 0.6667, 0.3484], ["Ga", 0.3333, 0.1667, 0.3484], ["Ga", 0.5, 0.5, 0.3484], ["Ga", 0.6667, 0.8333, 0.3484], ["Ga", 0.5, 0.0, 0.3484], ["Ga", 0.6667, 0.3333, 0.3484], ["Ga", 0.8333, 0.6667, 0.3484], ["Ga", 0.8333, 0.1667, 0.3484], ["N", 0.1667, 0.6667, 0.3357], ["N", 0.3333, 1.0, 0.3357], ["N", 0.1667, 0.1667, 0.3357], ["N", 0.3333, 0.5, 0.3357], ["N", 0.5, 0.8333, 0.3357], ["N", 0.5, 0.3333, 0.3357], ["N", 0.6667, 0.6667, 0.3357], ["N", 0.8333, 1.0, 0.3357], ["N", 0.6667, 0.1667, 0.3357], ["N", 0.8333, 0.5, 0.3357], ["N", 0.0, 0.8333, 0.3357], ["N", 1.0, 0.3333, 0.3357], ["H", 0.3333, 1.0, 0.3156], ["H", 0.1667, 0.1667, 0.3156], ["H", 0.3333, 0.5, 0.3156], ["H", 0.5, 0.8333, 0.3156], ["H", 0.6667, 0.6667, 0.3156], ["H", 0.6667, 0.1667, 0.3156], ["H", 0.8333, 0.5, 0.3156], ["H", 0.0, 0.8333, 0.3156], ["H", 1.0, 0.3333, 0.3156], ["Ga", 0.0008, 0.5008, 0.0077], ["Ga", 0.167, 0.8311, 0.999], ["Ga", 0.0044, 0.0026, 0.9985], ["Ga", 0.176, 0.3567, 0.0012], ["Ga", 0.3195, 0.6461, 0.0011], ["Ga", 0.3347, 0.1833, 0.9976], ["Ga", 0.5082, 0.501, 0.0092], ["Ga", 0.6575, 0.827, 0.9979], ["Ga", 0.4992, 0.0023, 0.9959], ["Ga", 0.6762, 0.3323, 0.9988], ["Ga", 0.8359, 0.6716, 0.9987], ["Ga", 0.8378, 0.1631, 0.9983], ["N", 0.1677, 0.6665, 0.0145], ["N", 0.3332, 0.0087, 0.0098], ["N", 0.1662, 0.1787, 0.0114], ["N", 0.3443, 0.5013, 0.0167], ["N", 0.4881, 0.8266, 0.0101], ["N", 0.5091, 0.3335, 0.0128], ["N", 0.6714, 0.6708, 0.0135], ["N", 0.83, 0.9929, 0.0112], ["N", 0.6692, 0.1627, 0.0115], ["N", 0.8347, 0.5039, 0.0129], ["N", 0.003, 0.8355, 0.0123], ["N", 0.9997, 0.3331, 0.0136], ["Ga", 0.1684, 0.6689, 0.0527], ["Ga", 0.3341, 0.0014, 0.0496], ["Ga", 0.1665, 0.1674, 0.0504], ["Ga", 0.333, 0.5001, 0.054], ["Ga", 0.499, 0.8335, 0.0499], ["Ga", 0.5006, 0.33, 0.052], ["Ga", 0.67, 0.6705, 0.0522], ["Ga", 0.8332, 0.9989, 0.0501], ["Ga", 0.6668, 0.1651, 0.0502], ["Ga", 0.8314, 0.5006, 0.0519], ["Ga", 0.0009, 0.8341, 0.0506], ["Ga", 0.9991, 0.3307, 0.0523], ["N", 0.0, 0.5, 0.0638], ["N", 0.1667, 0.8333, 0.0638], ["N", 0.0, 0.0, 0.0638], ["N", 0.1667, 0.3333, 0.0638], ["N", 0.3333, 0.6667, 0.0638], ["N", 0.3333, 0.1667, 0.0638], ["N", 0.5, 0.5, 0.0638], ["N", 0.6667, 0.8333, 0.0638], ["N", 0.5, 0.0, 0.0638], ["N", 0.6667, 0.3333, 0.0638], ["N", 0.8333, 0.6667, 0.0638], ["N", 0.8333, 0.1667, 0.0638], ["Ga", 0.0, 0.5, 0.1024], ["Ga", 0.1667, 0.8333, 0.1024], ["Ga", 0.0, 0.0, 0.1024], ["Ga", 0.1667, 0.3333, 0.1024], ["Ga", 0.3333, 0.6667, 0.1024], ["Ga", 0.3333, 0.1667, 0.1024], ["Ga", 0.5, 0.5, 0.1024], ["Ga", 0.6667, 0.8333, 0.1024], ["Ga", 0.5, 0.0, 0.1024], ["Ga", 0.6667, 0.3333, 0.1024], ["Ga", 0.8333, 0.6667, 0.1024], ["Ga", 0.8333, 0.1667, 0.1024], ["N", 0.1667, 0.6667, 0.115], ["N", 0.3333, 1.0, 0.115], ["N", 0.1667, 0.1667, 0.115], ["N", 0.3333, 0.5, 0.115], ["N", 0.5, 0.8333, 0.115], ["N", 0.5, 0.3333, 0.115], ["N", 0.6667, 0.6667, 0.115], ["N", 0.8333, 1.0, 0.115], ["N", 0.6667, 0.1667, 0.115], ["N", 0.8333, 0.5, 0.115], ["N", 0.0, 0.8333, 0.115], ["N", 1.0, 0.3333, 0.115], ["Ga", 0.1667, 0.6667, 0.1536], ["Ga", 0.3333, 1.0, 0.1536], ["Ga", 0.1667, 0.1667, 0.1536], ["Ga", 0.3333, 0.5, 0.1536], ["Ga", 0.5, 0.8333, 0.1536], ["Ga", 0.5, 0.3333, 0.1536], ["Ga", 0.6667, 0.6667, 0.1536], ["Ga", 0.8333, 1.0, 0.1536], ["Ga", 0.6667, 0.1667, 0.1536], ["Ga", 0.8333, 0.5, 0.1536], ["Ga", 0.0, 0.8333, 0.1536], ["Ga", 1.0, 0.3333, 0.1536], ["N", 0.0, 0.5, 0.1662], ["N", 0.1667, 0.8333, 0.1662], ["N", 0.0, 0.0, 0.1662], ["N", 0.1667, 0.3333, 0.1662], ["N", 0.3333, 0.6667, 0.1662], ["N", 0.3333, 0.1667, 0.1662], ["N", 0.5, 0.5, 0.1662], ["N", 0.6667, 0.8333, 0.1662], ["N", 0.5, 0.0, 0.1662], ["N", 0.6667, 0.3333, 0.1662], ["N", 0.8333, 0.6667, 0.1662], ["N", 0.8333, 0.1667, 0.1662], ["Ga", 0.0, 0.5, 0.2048], ["Ga", 0.1667, 0.8333, 0.2048], ["Ga", 0.0, 0.0, 0.2048], ["Ga", 0.1667, 0.3333, 0.2048], ["Ga", 0.3333, 0.6667, 0.2048], ["Ga", 0.3333, 0.1667, 0.2048], ["Ga", 0.5, 0.5, 0.2048], ["Ga", 0.6667, 0.8333, 0.2048], ["Ga", 0.5, 0.0, 0.2048], ["Ga", 0.6667, 0.3333, 0.2048], ["Ga", 0.8333, 0.6667, 0.2048], ["Ga", 0.8333, 0.1667, 0.2048], ["N", 0.1667, 0.6667, 0.2174], ["N", 0.3333, 1.0, 0.2174], ["N", 0.1667, 0.1667, 0.2174], ["N", 0.3333, 0.5, 0.2174], ["N", 0.5, 0.8333, 0.2174], ["N", 0.5, 0.3333, 0.2174], ["N", 0.6667, 0.6667, 0.2174], ["N", 0.8333, 1.0, 0.2174], ["N", 0.6667, 0.1667, 0.2174], ["N", 0.8333, 0.5, 0.2174], ["N", 0.0, 0.8333, 0.2174], ["N", 1.0, 0.3333, 0.2174], ["H", 0.3333, 1.0, 0.2376], ["H", 0.1667, 0.1667, 0.2376], ["H", 0.3333, 0.5, 0.2376], ["H", 0.5, 0.8333, 0.2376], ["H", 0.6667, 0.6667, 0.2376], ["H", 0.6667, 0.1667, 0.2376], ["H", 0.8333, 0.5, 0.2376], ["H", 0.0, 0.8333, 0.2376], ["H", 1.0, 0.3333, 0.2376], ["Ba", 0.8758, 0.8173, 0.6816], ["O", 0.3444, 0.7411, 0.6536], ["O", 0.0381, 0.0301, 0.7206], ["La", 0.8291, 0.8732, 0.9374], ["Ba", 0.2348, 0.2016, 0.6852], ["O", 0.3386, 0.3785, 0.6472], ["O", 0.6828, 0.7001, 0.6423], ["Ba", 0.1616, 0.904, 0.7389], ["O", 0.7623, 0.0102, 0.9095], ["Ba", 0.4802, 0.1568, 0.6211], ["O", 0.6121, 0.5749, 0.7858], ["La", 0.0722, 0.8649, 0.8794], ["O", 0.2781, 0.9779, 0.8538], ["O", 0.7431, 0.2163, 0.8433], ["Ba", 0.1292, 0.0685, 0.8124], ["O", 0.3601, 0.274, 0.8124], ["La", 0.9923, 0.3713, 0.8184], ["O", 0.5606, 0.2348, 0.907], ["O", 0.9596, 0.688, 0.7186], ["La", 0.8344, 0.3368, 0.6173], ["O", 0.6495, 0.7494, 0.5857], ["Ba", 0.9868, 0.505, 0.7525], ["O", 0.3261, 0.0603, 0.6656], ["Ba", 0.9426, 0.1395, 0.7518], ["O", 0.8191, 0.6664, 0.9631], ["O", 0.224, 0.5017, 0.9732], ["O", 0.5072, 0.0101, 0.9596], ["O", 0.3048, 0.7902, 0.7186], ["Ba", 0.3553, 0.2476, 0.8662], ["O", 0.0218, 0.5699, 0.8454], ["Ba", 0.4546, 0.7665, 0.754], ["O", 0.8163, 0.3125, 0.7838], ["Ba", 0.4023, 0.7568, 0.9395], ["Ba", 0.6111, 0.3662, 0.8039], ["Ba", 0.3801, 0.5023, 0.8146], ["O", 0.5325, 0.0081, 0.5918], ["La", 0.6786, 0.0544, 0.8024], ["O", 0.9862, 0.517, 0.5893], ["O", 0.0402, 0.842, 0.7837], ["O", 0.7074, 0.3498, 0.9634], ["O", 0.173, 0.8257, 0.5914], ["O", 0.6472, 0.8932, 0.8375], ["Ba", 0.5096, 0.9765, 0.8689], ["O", 0.1646, 0.7839, 0.9647], ["O", 0.9471, 0.1415, 0.8052], ["O", 0.447, 0.9266, 0.7882], ["Ba", 0.0966, 0.6119, 0.6868], ["O", 0.9188, 0.4095, 0.9139], ["Ba", 0.4579, 0.9513, 0.6817], ["O", 0.5795, 0.4839, 0.854], ["O", 0.4337, 0.7252, 0.8916], ["Ba", 0.6462, 0.7224, 0.874], ["O", 0.6455, 0.7489, 0.7086], ["O", 0.0123, 0.7042, 0.6441], ["O", 0.0284, 0.4112, 0.6427], ["O", 0.7212, 0.9217, 0.7697], ["O", 0.3238, 0.2138, 0.5906], ["Ba", 0.1108, 0.2403, 0.9397], ["O", 0.347, 0.2495, 0.9634], ["La", 0.9731, 0.6199, 0.9371], ["Ba", 0.7686, 0.7212, 0.7458], ["La", 0.7226, 0.187, 0.933], ["Ba", 0.8439, 0.6816, 0.6071], ["Ba", 0.7072, 0.9437, 0.6172], ["O", 0.0043, 0.3616, 0.7176], ["Ba", 0.773, 0.4251, 0.8719], ["Ba", 0.9037, 0.2054, 0.6788], ["Ba", 0.137, 0.9573, 0.6291], ["Ba", 0.1168, 0.2485, 0.6152], ["O", 0.8529, 0.7125, 0.9083], ["O", 0.3061, 0.5871, 0.5887], ["O", 0.6676, 0.3878, 0.5915], ["Ba", 0.4791, 0.5041, 0.608], ["O", 0.6277, 0.7864, 0.9625], ["O", 0.1522, 0.3518, 0.8511], ["O", 0.9763, 0.9746, 0.5925], ["O", 0.029, 0.004, 0.9626], ["La", 0.1861, 0.655, 0.6189], ["Ba", 0.9085, 0.1072, 0.8656], ["Ba", 0.1669, 0.5518, 0.8821], ["O", 0.6968, 0.1588, 0.648], ["O", 0.1564, 0.7573, 0.9096], ["Ba", 0.4722, 0.6186, 0.6728], ["O", 0.8699, 0.1889, 0.5908], ["Ba", 0.283, 0.0182, 0.9382], ["O", 0.0159, 0.0794, 0.6552], ["O", 0.88, 0.174, 0.9634], ["Ba", 0.7923, 0.8021, 0.8091], ["O", 0.1321, 0.0784, 0.9027], ["Ba", 0.5754, 0.4315, 0.9387], ["O", 0.1745, 0.5398, 0.7907], ["O", 0.9362, 0.9011, 0.8508], ["Ba", 0.2009, 0.7795, 0.8117]]}, "structure_after_r2scan": {"lattice_angstrom": [[9.567, 5.524, 0.0], [-9.567, 5.524, 0.0], [0.0, 0.0, 50.72]], "sites_fractional": [["Ga", 0.9999, 0.5042, 0.5547], ["Ga", 0.1735, 0.8345, 0.5563], ["Ga", 0.9876, 0.9924, 0.5569], ["Ga", 0.167, 0.3357, 0.5473], ["Ga", 0.3282, 0.6567, 0.556], ["Ga", 0.3259, 0.1683, 0.5564], ["Ga", 0.5056, 0.5024, 0.5449], ["Ga", 0.6574, 0.822, 0.5537], ["Ga", 0.5023, 0.9979, 0.556], ["Ga", 0.6624, 0.3367, 0.556], ["Ga", 0.8387, 0.6667, 0.5432], ["Ga", 0.8312, 0.1661, 0.5554], ["N", 0.1677, 0.6666, 0.5412], ["N", 0.3356, 0.0053, 0.5425], ["N", 0.1566, 0.1614, 0.5414], ["N", 0.3367, 0.499, 0.5387], ["N", 0.4919, 0.8256, 0.5413], ["N", 0.4959, 0.3299, 0.5404], ["N", 0.6716, 0.6665, 0.537], ["N", 0.8245, 0.9953, 0.5416], ["N", 0.6675, 0.1717, 0.542], ["N", 0.8301, 0.4953, 0.5396], ["N", 0.0055, 0.8364, 0.541], ["N", 0.9996, 0.3363, 0.5409], ["Ga", 0.1672, 0.6675, 0.5031], ["Ga", 0.3346, 0.0007, 0.5038], ["Ga", 0.1655, 0.1642, 0.5025], ["Ga", 0.3329, 0.5017, 0.5003], ["Ga", 0.498, 0.8327, 0.5031], ["Ga", 0.4995, 0.3296, 0.5018], ["Ga", 0.6672, 0.6688, 0.4992], ["Ga", 0.8323, 0.9999, 0.5032], ["Ga", 0.6663, 0.1666, 0.5035], ["Ga", 0.8325, 0.4958, 0.5013], ["Ga", 0.0052, 0.8379, 0.5019], ["Ga", 0.9977, 0.3334, 0.5021], ["N", 0.0, 0.5, 0.4894], ["N", 0.1667, 0.8333, 0.4894], ["N", 0.0, 0.0, 0.4894], ["N", 0.1667, 0.3333, 0.4894], ["N", 0.3333, 0.6667, 0.4894], ["N", 0.3333, 0.1667, 0.4894], ["N", 0.5, 0.5, 0.4894], ["N", 0.6667, 0.8333, 0.4894], ["N", 0.5, 0.0, 0.4894], ["N", 0.6667, 0.3333, 0.4894], ["N", 0.8333, 0.6667, 0.4894], ["N", 0.8333, 0.1667, 0.4894], ["Ga", 0.0, 0.5, 0.4508], ["Ga", 0.1667, 0.8333, 0.4508], ["Ga", 0.0, 0.0, 0.4508], ["Ga", 0.1667, 0.3333, 0.4508], ["Ga", 0.3333, 0.6667, 0.4508], ["Ga", 0.3333, 0.1667, 0.4508], ["Ga", 0.5, 0.5, 0.4508], ["Ga", 0.6667, 0.8333, 0.4508], ["Ga", 0.5, 0.0, 0.4508], ["Ga", 0.6667, 0.3333, 0.4508], ["Ga", 0.8333, 0.6667, 0.4508], ["Ga", 0.8333, 0.1667, 0.4508], ["N", 0.1667, 0.6667, 0.4381], ["N", 0.3333, 1.0, 0.4381], ["N", 0.1667, 0.1667, 0.4381], ["N", 0.3333, 0.5, 0.4381], ["N", 0.5, 0.8333, 0.4381], ["N", 0.5, 0.3333, 0.4381], ["N", 0.6667, 0.6667, 0.4381], ["N", 0.8333, 1.0, 0.4381], ["N", 0.6667, 0.1667, 0.4381], ["N", 0.8333, 0.5, 0.4381], ["N", 0.0, 0.8333, 0.4381], ["N", 1.0, 0.3333, 0.4381], ["Ga", 0.1667, 0.6667, 0.3996], ["Ga", 0.3333, 1.0, 0.3996], ["Ga", 0.1667, 0.1667, 0.3996], ["Ga", 0.3333, 0.5, 0.3996], ["Ga", 0.5, 0.8333, 0.3996], ["Ga", 0.5, 0.3333, 0.3996], ["Ga", 0.6667, 0.6667, 0.3996], ["Ga", 0.8333, 1.0, 0.3996], ["Ga", 0.6667, 0.1667, 0.3996], ["Ga", 0.8333, 0.5, 0.3996], ["Ga", 0.0, 0.8333, 0.3996], ["Ga", 1.0, 0.3333, 0.3996], ["N", 0.0, 0.5, 0.3869], ["N", 0.1667, 0.8333, 0.3869], ["N", 0.0, 0.0, 0.3869], ["N", 0.1667, 0.3333, 0.3869], ["N", 0.3333, 0.6667, 0.3869], ["N", 0.3333, 0.1667, 0.3869], ["N", 0.5, 0.5, 0.3869], ["N", 0.6667, 0.8333, 0.3869], ["N", 0.5, 0.0, 0.3869], ["N", 0.6667, 0.3333, 0.3869], ["N", 0.8333, 0.6667, 0.3869], ["N", 0.8333, 0.1667, 0.3869], ["Ga", 0.0, 0.5, 0.3484], ["Ga", 0.1667, 0.8333, 0.3484], ["Ga", 0.0, 0.0, 0.3484], ["Ga", 0.1667, 0.3333, 0.3484], ["Ga", 0.3333, 0.6667, 0.3484], ["Ga", 0.3333, 0.1667, 0.3484], ["Ga", 0.5, 0.5, 0.3484], ["Ga", 0.6667, 0.8333, 0.3484], ["Ga", 0.5, 0.0, 0.3484], ["Ga", 0.6667, 0.3333, 0.3484], ["Ga", 0.8333, 0.6667, 0.3484], ["Ga", 0.8333, 0.1667, 0.3484], ["N", 0.1667, 0.6667, 0.3357], ["N", 0.3333, 1.0, 0.3357], ["N", 0.1667, 0.1667, 0.3357], ["N", 0.3333, 0.5, 0.3357], ["N", 0.5, 0.8333, 0.3357], ["N", 0.5, 0.3333, 0.3357], ["N", 0.6667, 0.6667, 0.3357], ["N", 0.8333, 1.0, 0.3357], ["N", 0.6667, 0.1667, 0.3357], ["N", 0.8333, 0.5, 0.3357], ["N", 0.0, 0.8333, 0.3357], ["N", 1.0, 0.3333, 0.3357], ["H", 0.3333, 1.0, 0.3156], ["H", 0.1667, 0.1667, 0.3156], ["H", 0.3333, 0.5, 0.3156], ["H", 0.5, 0.8333, 0.3156], ["H", 0.6667, 0.6667, 0.3156], ["H", 0.6667, 0.1667, 0.3156], ["H", 0.8333, 0.5, 0.3156], ["H", 0.0, 0.8333, 0.3156], ["H", 1.0, 0.3333, 0.3156], ["Ga", 0.0024, 0.5009, 0.0061], ["Ga", 0.1658, 0.831, 0.9985], ["Ga", 0.0023, 0.002, 0.9982], ["Ga", 0.1752, 0.3552, 0.0009], ["Ga", 0.3194, 0.6471, 0.0008], ["Ga", 0.3327, 0.1829, 0.9977], ["Ga", 0.5066, 0.5013, 0.0082], ["Ga", 0.654, 0.8255, 0.998], ["Ga", 0.4975, 0.0032, 0.996], ["Ga", 0.6749, 0.3334, 0.9987], ["Ga", 0.8351, 0.6723, 0.9989], ["Ga", 0.8352, 0.1627, 0.9982], ["N", 0.1673, 0.6671, 0.0143], ["N", 0.3314, 0.0085, 0.01], ["N", 0.1644, 0.1774, 0.0116], ["N", 0.3432, 0.5015, 0.0164], ["N", 0.4869, 0.8279, 0.0106], ["N", 0.5077, 0.3341, 0.0128], ["N", 0.6699, 0.6704, 0.0136], ["N", 0.828, 0.9921, 0.0112], ["N", 0.668, 0.1638, 0.0116], ["N", 0.8361, 0.5043, 0.0127], ["N", 0.0027, 0.8361, 0.0123], ["N", 0.9988, 0.3323, 0.0134], ["Ga", 0.1679, 0.6687, 0.0522], ["Ga", 0.3335, 0.0013, 0.0493], ["Ga", 0.1659, 0.1674, 0.0503], ["Ga", 0.3331, 0.5002, 0.0537], ["Ga", 0.4985, 0.8336, 0.0498], ["Ga", 0.5006, 0.3306, 0.0517], ["Ga", 0.6695, 0.67, 0.0519], ["Ga", 0.8328, 0.9986, 0.0499], ["Ga", 0.6666, 0.1653, 0.05], ["Ga", 0.8322, 0.5007, 0.0514], ["Ga", 0.0009, 0.8342, 0.0504], ["Ga", 0.9989, 0.3311, 0.0518], ["N", 0.0, 0.5, 0.0638], ["N", 0.1667, 0.8333, 0.0638], ["N", 0.0, 0.0, 0.0638], ["N", 0.1667, 0.3333, 0.0638], ["N", 0.3333, 0.6667, 0.0638], ["N", 0.3333, 0.1667, 0.0638], ["N", 0.5, 0.5, 0.0638], ["N", 0.6667, 0.8333, 0.0638], ["N", 0.5, 0.0, 0.0638], ["N", 0.6667, 0.3333, 0.0638], ["N", 0.8333, 0.6667, 0.0638], ["N", 0.8333, 0.1667, 0.0638], ["Ga", 0.0, 0.5, 0.1024], ["Ga", 0.1667, 0.8333, 0.1024], ["Ga", 0.0, 0.0, 0.1024], ["Ga", 0.1667, 0.3333, 0.1024], ["Ga", 0.3333, 0.6667, 0.1024], ["Ga", 0.3333, 0.1667, 0.1024], ["Ga", 0.5, 0.5, 0.1024], ["Ga", 0.6667, 0.8333, 0.1024], ["Ga", 0.5, 0.0, 0.1024], ["Ga", 0.6667, 0.3333, 0.1024], ["Ga", 0.8333, 0.6667, 0.1024], ["Ga", 0.8333, 0.1667, 0.1024], ["N", 0.1667, 0.6667, 0.115], ["N", 0.3333, 1.0, 0.115], ["N", 0.1667, 0.1667, 0.115], ["N", 0.3333, 0.5, 0.115], ["N", 0.5, 0.8333, 0.115], ["N", 0.5, 0.3333, 0.115], ["N", 0.6667, 0.6667, 0.115], ["N", 0.8333, 1.0, 0.115], ["N", 0.6667, 0.1667, 0.115], ["N", 0.8333, 0.5, 0.115], ["N", 0.0, 0.8333, 0.115], ["N", 1.0, 0.3333, 0.115], ["Ga", 0.1667, 0.6667, 0.1536], ["Ga", 0.3333, 1.0, 0.1536], ["Ga", 0.1667, 0.1667, 0.1536], ["Ga", 0.3333, 0.5, 0.1536], ["Ga", 0.5, 0.8333, 0.1536], ["Ga", 0.5, 0.3333, 0.1536], ["Ga", 0.6667, 0.6667, 0.1536], ["Ga", 0.8333, 1.0, 0.1536], ["Ga", 0.6667, 0.1667, 0.1536], ["Ga", 0.8333, 0.5, 0.1536], ["Ga", 0.0, 0.8333, 0.1536], ["Ga", 1.0, 0.3333, 0.1536], ["N", 0.0, 0.5, 0.1662], ["N", 0.1667, 0.8333, 0.1662], ["N", 0.0, 0.0, 0.1662], ["N", 0.1667, 0.3333, 0.1662], ["N", 0.3333, 0.6667, 0.1662], ["N", 0.3333, 0.1667, 0.1662], ["N", 0.5, 0.5, 0.1662], ["N", 0.6667, 0.8333, 0.1662], ["N", 0.5, 0.0, 0.1662], ["N", 0.6667, 0.3333, 0.1662], ["N", 0.8333, 0.6667, 0.1662], ["N", 0.8333, 0.1667, 0.1662], ["Ga", 0.0, 0.5, 0.2048], ["Ga", 0.1667, 0.8333, 0.2048], ["Ga", 0.0, 0.0, 0.2048], ["Ga", 0.1667, 0.3333, 0.2048], ["Ga", 0.3333, 0.6667, 0.2048], ["Ga", 0.3333, 0.1667, 0.2048], ["Ga", 0.5, 0.5, 0.2048], ["Ga", 0.6667, 0.8333, 0.2048], ["Ga", 0.5, 0.0, 0.2048], ["Ga", 0.6667, 0.3333, 0.2048], ["Ga", 0.8333, 0.6667, 0.2048], ["Ga", 0.8333, 0.1667, 0.2048], ["N", 0.1667, 0.6667, 0.2174], ["N", 0.3333, 1.0, 0.2174], ["N", 0.1667, 0.1667, 0.2174], ["N", 0.3333, 0.5, 0.2174], ["N", 0.5, 0.8333, 0.2174], ["N", 0.5, 0.3333, 0.2174], ["N", 0.6667, 0.6667, 0.2174], ["N", 0.8333, 1.0, 0.2174], ["N", 0.6667, 0.1667, 0.2174], ["N", 0.8333, 0.5, 0.2174], ["N", 0.0, 0.8333, 0.2174], ["N", 1.0, 0.3333, 0.2174], ["H", 0.3333, 1.0, 0.2376], ["H", 0.1667, 0.1667, 0.2376], ["H", 0.3333, 0.5, 0.2376], ["H", 0.5, 0.8333, 0.2376], ["H", 0.6667, 0.6667, 0.2376], ["H", 0.6667, 0.1667, 0.2376], ["H", 0.8333, 0.5, 0.2376], ["H", 0.0, 0.8333, 0.2376], ["H", 1.0, 0.3333, 0.2376], ["Ba", 0.8479, 0.8241, 0.6806], ["O", 0.3156, 0.7355, 0.6554], ["O", 0.0017, 0.0485, 0.7181], ["La", 0.8146, 0.8769, 0.9379], ["Ba", 0.2162, 0.1947, 0.6844], ["O", 0.3165, 0.376, 0.648], ["O", 0.6598, 0.6834, 0.6415], ["Ba", 0.1153, 0.9117, 0.7385], ["O", 0.7451, 0.0061, 0.9101], ["Ba", 0.4607, 0.126, 0.6203], ["O", 0.568, 0.6036, 0.7845], ["La", 0.0483, 0.8822, 0.8789], ["O", 0.2441, 0.9928, 0.8518], ["O", 0.7173, 0.2312, 0.843], ["Ba", 0.1051, 0.0899, 0.8126], ["O", 0.3369, 0.2988, 0.8123], ["La", 0.9577, 0.381, 0.8176], ["O", 0.5434, 0.2282, 0.9088], ["O", 0.9142, 0.6975, 0.7181], ["La", 0.8177, 0.3295, 0.6177], ["O", 0.6218, 0.734, 0.5851], ["Ba", 0.9412, 0.5158, 0.752], ["O", 0.3077, 0.0527, 0.665], ["Ba", 0.9085, 0.1565, 0.7519], ["O", 0.8126, 0.6699, 0.9637], ["O", 0.2169, 0.5006, 0.9734], ["O", 0.5023, 0.013, 0.96], ["O", 0.2598, 0.7973, 0.7204], ["Ba", 0.3241, 0.2685, 0.8645], ["O", 0.9909, 0.5739, 0.8456], ["Ba", 0.4042, 0.7729, 0.7573], ["O", 0.7787, 0.3237, 0.7841], ["Ba", 0.3889, 0.7612, 0.9392], ["Ba", 0.5897, 0.4058, 0.8052], ["Ba", 0.3446, 0.5249, 0.814], ["O", 0.534, 0.9981, 0.5907], ["La", 0.6388, 0.0714, 0.8023], ["O", 0.9696, 0.5166, 0.5892], ["O", 0.9992, 0.863, 0.7833], ["O", 0.7004, 0.3514, 0.9635], ["O", 0.1835, 0.8318, 0.5918], ["O", 0.617, 0.9128, 0.8383], ["Ba", 0.471, 0.9822, 0.8681], ["O", 0.1618, 0.7839, 0.9642], ["O", 0.9076, 0.1463, 0.8053], ["O", 0.4021, 0.9296, 0.7913], ["Ba", 0.0627, 0.6164, 0.6875], ["O", 0.9037, 0.4176, 0.9136], ["Ba", 0.4347, 0.9433, 0.685], ["O", 0.5589, 0.4949, 0.8543], ["O", 0.4067, 0.7305, 0.8914], ["Ba", 0.628, 0.7381, 0.8738], ["O", 0.6226, 0.7838, 0.7039], ["O", 0.9908, 0.6942, 0.6425], ["O", 0.0118, 0.4067, 0.6424], ["O", 0.6775, 0.9441, 0.7678], ["O", 0.3141, 0.2067, 0.5908], ["Ba", 0.1014, 0.2418, 0.9392], ["O", 0.3406, 0.2528, 0.9641], ["La", 0.963, 0.6319, 0.9356], ["Ba", 0.7245, 0.7474, 0.7443], ["La", 0.7121, 0.1884, 0.9328], ["Ba", 0.8212, 0.6677, 0.6073], ["Ba", 0.7019, 0.9376, 0.6176], ["O", 0.958, 0.3702, 0.7172], ["Ba", 0.7473, 0.4323, 0.8724], ["Ba", 0.8847, 0.2002, 0.6801], ["Ba", 0.1184, 0.9486, 0.6288], ["Ba", 0.1007, 0.2452, 0.6156], ["O", 0.8325, 0.7172, 0.9084], ["O", 0.2782, 0.5634, 0.5879], ["O", 0.6528, 0.3762, 0.5912], ["Ba", 0.4599, 0.4874, 0.609], ["O", 0.6119, 0.7792, 0.9632], ["O", 0.1257, 0.3578, 0.8498], ["O", 0.9585, 0.9613, 0.5917], ["O", 0.0222, 0.0045, 0.9624], ["La", 0.1662, 0.6436, 0.6196], ["Ba", 0.8708, 0.1172, 0.8639], ["Ba", 0.1408, 0.5552, 0.8812], ["O", 0.6815, 0.1463, 0.6469], ["O", 0.1406, 0.7742, 0.9078], ["Ba", 0.4479, 0.6161, 0.6724], ["O", 0.8618, 0.1874, 0.5907], ["Ba", 0.2783, 0.0246, 0.9365], ["O", 0.9964, 0.0745, 0.6534], ["O", 0.8697, 0.1719, 0.9632], ["Ba", 0.7629, 0.8329, 0.8077], ["O", 0.1237, 0.0911, 0.9029], ["Ba", 0.5668, 0.4308, 0.9387], ["O", 0.1365, 0.5534, 0.7896], ["O", 0.9041, 0.9129, 0.8508], ["Ba", 0.1553, 0.7889, 0.8118]]}, "definitions": "The barrier for holes is the channel's valence edge less the insulator's, and that for electrons is the insulator's conduction edge less the channel's. By our own rule, the glass's valence edge passes over one filled level for every 20 anions, which in oxides usually puts it 0.2 to 0.7 eV under the highest, and with nitrogen can put it further. Its conduction edge passes over up to as many empty levels that are spread over fewer than ten atoms.", "run_times": ["r²SCAN and HSE06 on the channel's crystal (4 atoms): 11 s on 16 vCPUs (Intel Xeon).", "melt, quench and vibrations of the glass with PET-MAD, 6 runs (84 atoms): 1,101 to 1,841 s each on 4 vCPUs (AMD EPYC).", "r²SCAN relaxation of the glass in the DFT code, 6 runs (84 atoms): 346 to 811 s each on 16 vCPUs (AMD EPYC, Intel Xeon).", "levels of the glass in the DFT code, once with HSE06 and twice with dielectric-dependent PBE0, 6 runs (84 atoms): 245 to 793 s each on 16 vCPUs (AMD EPYC, Intel Xeon).", "melt and quench of the insulator on the channel with PET-MAD, 10 runs (261 atoms): 665 to 2,372 s each on 16 vCPUs (AMD EPYC, Intel Xeon).", "r²SCAN relaxation of the stack in the DFT code, 10 runs (351 atoms): 612 to 1,919 s each on 16 vCPUs (Intel Xeon)."]}